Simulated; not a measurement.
{"film": "amorphous InGaZnO₄ (cooled at 3 K/ps)", "defect": "one added H", "method": "Plane-wave PAW DFT in VASP 6.6.1, with the potentials In_d, Ga_d_GW, Zn, O and H, at 450 eV, in a periodic amorphous cell of about 72 metal atoms, made self-consistent at the one k-point (¼, ¼, ¼). Each run begins with a rough one in PBEsol, which in a charged cell gives a BRMIX warning, as it starts from neutral atoms. Every run is a single point at a structure that r²SCAN relaxed in our DFT code, in a cell that a learned potential had quenched. A defect's structure is a minimum from a search about one site. It needn't be the lowest there, nor its charge the stable one. The cell has one defect for about 100 O, and a uniform background cancels any charge. Its O are matched to the perfect film's by the least movement, which also names any vacant site, and a distance from the defect is from the nearest of that site and its H. The O K edge is the absorption of X-rays by one O's 1s electron, in the dipole approximation, as the mean of three polarisations. The cell is made self-consistent, without spin, with a whole 1s electron or half of one taken from that O and from the cell, in the meta-GGA r²SCAN or LAK. With that density held, the empty levels are found at four special k-points. A line's energy is its level, plus the cost in total energy of the whole hole in the same functional, plus one constant for each method, which puts crystalline ZnO's highest peak at 537.6 eV, the median of seven published spectra, which span 1.1 eV. Lines are Gaussians, 1 eV wide at half height, and there are no vibrations or excitations of a second electron. Everything is for 528 to 548 eV. The edge is where the cross-section first reaches 0.25 Mb, the mean energy is weighted by it, and a peak is a maximum that stands out by 3% of the highest. An initial-state shift is the depth of r²SCAN's 1s level with no hole, less the mean in the perfect cell. For that, the levels of the half of the atoms that lie furthest from the defect are aligned with the perfect cell's. The O is the hydroxyl's, or at a vacancy the one within 4 Å whose level the vacancy changes most, up or down. It's compared with the O at the same site of the perfect film. A film's spectrum would be the mean over all its O. The initial-state shifts aren't corrected for the charged defect's periodic images or background. In, Ga and Zn count as bonded to O within 2.65, 2.35 and 2.5 Å, and to H within 2.45, 2.2 and 2.25, and H to O within 1.3.", "film's_making": "The film is modelled by 8 cubic, periodic and stoichiometric cells of 168 atoms, with no surface and no hydrogen of their own. A learned potential cooled each from a melt, at 3 K/ps from 1,900 to 700 K, at no pressure. r²SCAN relaxed the cells to zero pressure, though a cube keeps a shear stress of about 1 GPa, and aged them: it put a vacancy (neutral, and +2) or a proton at each O, or a hydride beside each metal atom, relaxed, undid that and relaxed again, and kept any form that was over 0.04 eV lower with no O–O or metal–metal bond. A wider search can still find lower ones. A sputtered or ALD film isn't made so, and its structure may differ.", "known_errors": "At three sites in r²SCAN with a whole hole, a 3×3×3 mesh in place of the four k-points changed the cross-section by 1% on average, and moved the edge and peaks by at most 0.1 eV, though a faint peak can come or go. No larger cell was tried, and no second code has repeated a spectrum.", "lab_check": "Six measured peaks of crystalline β-Ga₂O₃, In₂O₃ and Mg(OH)₂ were compared with our nearest ones. On the scale that we had fixed beforehand, from the highest peaks of ZnO and MgO, r²SCAN's with a whole hole were 1.0 eV off on average, or 30% of the peaks' spacing, which misses our bar of 15%. That matched different peaks of MgO, so after seeing the spectra we set the scale here on ZnO alone. On it the miss is 0.5 eV (15%) with a whole hole in either functional, which is no fresh test. Half a hole does as well on the oxides, but gives no separate first peak in the hydroxide. The heights weren't checked, and we found no measured spectrum of a film like these or of a defect.", "series": "O K edges: added H atoms in amorphous InGaZnO₄ (cooled at 3 K/ps)", "cell": {"name": "cell 8, site 166", "atoms_with_no_defect": "In24 Ga24 Zn24 O96", "side_Å": 12.8, "film's_density_g/cm³": 5.88}, "charge": "+1", "hydrogen_is": "a hydroxyl", "atoms_within_4_Å_of_the_defect_or_described_below,_by_their_numbers_in_this_cell,_xyz_in_Å": "H 168: 0.00 0.00 0.00; O 153: 0.37 -0.92 0.03; O 166: -0.44 1.63 -0.22; Ga 34: 1.94 -0.77 1.05; In 12: -2.37 0.88 -0.30; O 127: 1.75 0.80 1.95; O 137: -2.43 -1.27 -0.02; In 6: -0.84 -2.66 0.56; O 146: -1.50 -0.55 -2.60; In 16: 1.05 2.50 -1.55; Zn 50: -0.03 -1.73 -2.68; O 151: 3.09 -1.23 -0.39; O 139: -1.30 0.50 3.09; Ga 27: 0.35 1.18 3.21; O 165: 2.81 2.11 -0.16; Zn 67: 2.73 -0.49 -2.20; Ga 37: 1.96 2.69 1.44; O 98: 1.90 -2.17 2.23; In 8: -1.04 3.37 1.09; O 80: -1.10 -3.13 -1.65; O 113: 2.25 1.28 -2.89; O 157: -2.86 2.28 1.30; O 155: -0.37 2.26 -3.19; O 88: 0.39 2.92 2.60; O 77: 0.92 -3.83 -0.08; O 107: 1.83 -2.15 -2.76; O 130: 0.95 3.86 0.22", "O": "atom 153", "is": "a hydroxyl's O", "neighbours_(and_how_many_O_each_metal_has)": "Ga at 1.88 Å (4 O), In at 2.18 Å (6 O); H at 0.997 Å", "from_the_defect_Å": 1.0, "in_the_perfect_film": "Ga at 1.85 Å (4 O), In at 2.12 Å (6 O), Zn at 2.13 Å (4 O), In at 2.52 Å (6 O)", "moved_from_there_Å": 0.28, "initial-state_shift_in_r²SCAN_eV": 0.58, "of_which_the_change_from_the_perfect_film_eV": 0.68, "absorption_in_the_perfect_film": {"cross-section_in_Mb_at_every_0.5_eV_from_528_eV": {"r²SCAN, whole hole": "0.00 0.00 0.00 0.00 0.00 0.01 0.06 0.16 0.36 0.62 0.84 0.93 0.85 0.66 0.54 0.54 0.62 0.78 0.93 0.95 0.91 0.95 0.94 0.82 0.66 0.54 0.49 0.45 0.39 0.34 0.31 0.29 0.27 0.27 0.28 0.28 0.27 0.29 0.30 0.32 0.34", "r²SCAN, half a hole": "0.00 0.00 0.00 0.00 0.01 0.04 0.10 0.22 0.39 0.62 0.83 0.92 0.85 0.69 0.56 0.55 0.65 0.82 0.92 0.95 1.03 1.20 1.29 1.16 0.92 0.77 0.69 0.61 0.53 0.45 0.39 0.35 0.34 0.34 0.33 0.32 0.32 0.32 0.35 0.38 0.37", "LAK, whole hole": "0.00 0.00 0.00 0.00 0.00 0.02 0.06 0.18 0.38 0.63 0.84 0.91 0.81 0.63 0.52 0.53 0.61 0.76 0.90 0.92 0.87 0.88 0.88 0.77 0.65 0.53 0.49 0.46 0.39 0.34 0.32 0.30 0.27 0.26 0.27 0.27 0.27 0.28 0.29 0.32 0.34"}, "peaks_in_eV_(and_Mb)": {"r²SCAN, whole hole": "533.5 (0.93), 537.3 (0.96), 538.7 (0.96)", "r²SCAN, half a hole": "533.5 (0.92), 538.9 (1.29)", "LAK, whole hole": "533.4 (0.91), 537.3 (0.93), 538.8 (0.89)"}, "edge_eV": {"r²SCAN, whole hole": 531.74, "r²SCAN, half a hole": 531.62, "LAK, whole hole": 531.7}, "mean_energy_eV": {"r²SCAN, whole hole": 538.34, "r²SCAN, half a hole": 538.63, "LAK, whole hole": 538.33}}, "absorption_with_the_defect": {"cross-section_in_Mb_at_every_0.5_eV_from_528_eV": {"r²SCAN, whole hole": "0.00 0.00 0.00 0.00 0.00 0.00 0.00 0.00 0.01 0.05 0.15 0.30 0.48 0.63 0.67 0.60 0.59 0.65 0.70 0.77 0.99 1.33 1.44 1.43 1.47 1.23 0.90 0.66 0.49 0.39 0.36 0.36 0.31 0.28 0.29 0.32 0.33 0.31 0.29 0.29 0.31", "r²SCAN, half a hole": "0.00 0.00 0.00 0.00 0.00 0.00 0.00 0.01 0.03 0.09 0.18 0.30 0.46 0.58 0.59 0.56 0.49 0.44 0.46 0.56 0.72 0.91 1.05 1.18 1.39 1.68 1.74 1.43 1.02 0.74 0.66 0.58 0.45 0.38 0.38 0.40 0.40 0.37 0.35 0.36 0.37", "LAK, whole hole": "0.00 0.00 0.00 0.00 0.00 0.00 0.00 0.00 0.01 0.04 0.13 0.28 0.45 0.61 0.68 0.63 0.60 0.66 0.71 0.74 0.92 1.28 1.44 1.38 1.38 1.21 0.91 0.69 0.52 0.39 0.35 0.35 0.33 0.29 0.29 0.32 0.32 0.31 0.29 0.28 0.30"}, "peaks_in_eV_(and_Mb)": {"r²SCAN, whole hole": "534.8 (0.67), 539.9 (1.47)", "r²SCAN, half a hole": "534.8 (0.60), 540.8 (1.77)", "LAK, whole hole": "535.0 (0.68), 539.0 (1.44), 545.9 (0.33)"}, "edge_eV": {"r²SCAN, whole hole": 533.34, "r²SCAN, half a hole": 533.31, "LAK, whole hole": 533.41}, "mean_energy_eV": {"r²SCAN, whole hole": 539.55, "r²SCAN, half a hole": 540.25, "LAK, whole hole": 539.58}}, "change_from_the_perfect_film_eV": {"edge": {"r²SCAN, whole hole": 1.6, "r²SCAN, half a hole": 1.69, "LAK, whole hole": 1.71}, "mean energy": {"r²SCAN, whole hole": 1.21, "r²SCAN, half a hole": 1.62, "LAK, whole hole": 1.25}}, "run_times": ["r²SCAN ground state, with core levels and field gradients, in VASP, 2 runs (168 to 169 atoms): 729 to 799 s each on 16 vCPUs (AMD EPYC).", "r²SCAN single point with a core hole, and its absorption at that density, in VASP, 2 runs (168 to 169 atoms): 2,048 to 2,364 s each on 16 vCPUs (AMD EPYC).", "r²SCAN single point with half a core hole, and its absorption at that density, in VASP, 2 runs (168 to 169 atoms): 1,999 to 2,363 s each on 16 vCPUs (AMD EPYC).", "LAK single point with a core hole, and its absorption at that density, in VASP, 2 runs (168 to 169 atoms): 2,561 to 2,605 s each on 16 vCPUs (AMD EPYC).", "LAK ground state, with core levels and field gradients, in VASP, 2 runs (168 to 169 atoms): 767 to 1,214 s each on 16 vCPUs (AMD EPYC)."]}